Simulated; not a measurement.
{"material": "K(110) on TiSi-ended Ti₅Si₃(10−11) (Mn₅Si₃ structure)", "family": "metal films on silicides and a germanide", "design": {"metal": "K(110)", "substrate": "Ti5Si3(10-11):TiSi"}, "interface": "K(110) on TiSi-ended Ti₅Si₃(10−11) (Mn₅Si₃ structure)", "metal_structure": "bcc", "model": "A clean film on a clean face, at 0 K. It is strained to a common cell with at least six of its atoms to a layer, and never to a smaller one or a multiple of that, even where the two lattices match, so it usually meets the face at many different sites. The work of adhesion is the work to part them, or twice the metal's surface energy if that is less. The contact angle follows from it by the Young–Dupré equation.", "method": "r²SCAN+rVV10 with PAW at 450 eV, in the DFT code. The learned potential PET-MAD searched for the face's reconstruction and the film's placing, and DFT relaxed the lowest that it found, with the ceramic's lower half held and the film's outer layers rigid. There is no dipole correction. Each material's crystal and surface energy, and an insulator's band edges, were calculated once beforehand, and aren't among this design's timed runs.", "check_against_measurements": {"summary": "No measurement of wetting was found for these crystals, so the values are unchecked. On insulating oxides and halides, the same method's changes were 0.73 J/m² off, against 0.84 for predicting none.", "properties": {}}, "warnings": ["This face's ending names its highest atoms, or an ionic crystal's highest cation, which needn't make up its whole outer plane.", "To fit the cell, the film is strained by over 7% in one direction, far more than a thick film would hold. The work to part is that strained film's, while the metal's surface energy, which sets the contact angle and caps the work of adhesion, is the unstrained one."], "caution": "Some of these results are doubtful; see the notes after them.", "work_of_adhesion_J_per_m2": 0.26, "work_to_part_J_per_m2": 0.91, "work_to_part_before_sides_relax_J_per_m2": 0.99, "work_to_part_by_PET_MAD_J_per_m2": 0.74, "given_back_as_sides_relax_J_per_m2": {"film": 0.06, "ceramic": 0.03}, "contact_angle_degrees": 0, "metal_surface_energy_J_per_m2": 0.13, "ceramic_surface_energy_mean_of_both_faces_J_per_m2": 2.6, "first_layer_above_highest_ceramic_atom_angstrom": 2.2, "first_layer_to_nearest_ceramic_atom": {"K–Ti": {"least_angstrom": 3.58, "mean_angstrom": 3.72, "film_atoms": 6, "film_atoms_near_the_least": 5, "near_means_within_angstrom": 0.35}, "K–Si": {"least_angstrom": 3.2, "mean_angstrom": 3.28, "film_atoms": 6, "film_atoms_near_the_least": 6, "near_means_within_angstrom": 0.35}}, "in_the_top_angstrom_of_a_cell_of_the_bare_face": "3 Ti and 3 Si", "area_angstrom2": 122.1, "film_principal_strains": [0.0836, -0.0554], "angle_as_laid_between_film_shortest_in_plane_bond_and_face_shortest_repeat_degrees": 0.0, "k_mesh": [3, 2, 1], "crystals": ["Ti₅Si₃ is indexed in P63/mcm, with a = 7.432 Å, c = 5.100 Å, as DFT relaxed it. It started from the Crystallography Open Database's entry 1541130, which PET-MAD relaxed first."], "structure_relaxed_by_PET_MAD": {"cell_angstrom": [[-5.95, 6.771, 0.0], [-12.077, -6.771, 0.0], [0.0, 0.0, 35.926]], "elements": ["Ti", "Ti", "Ti", "Ti", "Si", "Si", "Ti", "Ti", "Ti", "Ti", "Si", "Si", "Ti", "Ti", "Si", "Si", "Ti", "Ti", "Ti", "Ti", "Si", "Si", "Ti", "Ti", "Ti", "Ti", "Si", "Si", "Ti", "Ti", "Si", "Si", "Ti", "Ti", "Ti", "Ti", "Si", "Si", "Ti", "Ti", "Ti", "Ti", "Si", "Si", "Ti", "Ti", "Si", "Si", "Ti", "Ti", "Ti", "Ti", "Si", "Si", "Ti", "Ti", "Ti", "Ti", "Si", "Si", "Ti", "Ti", "Si", "Si", "Ti", "Ti", "Ti", "Ti", "Si", "Si", "Ti", "Ti", "Ti", "Ti", "Si", "Si", "Ti", "Ti", "Si", "Si", "Ti", "Ti", "Ti", "Ti", "Si", "Si", "Ti", "Ti", "Ti", "Ti", "Si", "Si", "Ti", "Ti", "Si", "Si", "K", "K", "K", "K", "K", "K", "K", "K", "K", "K", "K", "K", "K", "K", "K", "K", "K", "K", "K", "K", "K", "K", "K", "K"], "positions_angstrom": [[-3.651, 2.605, 5.5], [-12.665, 2.605, 5.5], [-10.896, -4.0, 5.7], [-7.832, 2.77, 5.7], [-3.85, 0.12, 5.846], [-12.864, 0.12, 5.846], [-1.268, 0.476, 5.846], [-10.282, 0.476, 5.846], [-5.739, 4.661, 6.399], [-8.802, -2.11, 6.399], [-7.718, 0.254, 6.165], [-16.731, 0.254, 6.165], [-14.76, -1.541, 6.44], [-5.746, -1.541, 6.44], [-13.372, -3.731, 6.533], [-10.308, 3.04, 6.533], [-5.732, 1.572, 7.215], [-14.746, 1.572, 7.215], [-11.75, -1.807, 7.283], [-8.686, 4.964, 7.283], [-4.104, 3.46, 7.873], [-7.168, -3.311, 7.873], [-2.686, 1.252, 7.895], [-11.7, 1.252, 7.895], [-11.771, -4.865, 8.243], [-8.707, 1.906, 8.243], [-9.792, -0.498, 8.226], [-6.728, 6.273, 8.226], [-16.212, -0.82, 8.548], [-7.198, -0.82, 8.548], [-13.636, -0.396, 8.6], [-4.622, -0.396, 8.6], [-6.443, 3.924, 9.23], [-9.506, -2.847, 9.23], [-13.966, -2.857, 9.218], [-10.902, 3.914, 9.218], [-6.73, 1.439, 9.786], [-9.794, -5.332, 9.786], [-4.148, 1.856, 9.914], [-13.162, 1.856, 9.914], [-11.693, -0.834, 10.229], [-2.68, -0.834, 10.229], [-1.565, 1.589, 10.231], [-10.578, 1.589, 10.231], [-17.672, -0.161, 10.554], [-8.658, -0.161, 10.554], [-4.212, 4.385, 10.652], [-7.276, -2.386, 10.652], [-11.698, -3.861, 11.234], [-8.635, 2.912, 11.234], [-14.646, -0.52, 11.236], [-5.631, -0.52, 11.236], [-10.058, -1.986, 11.812], [-6.993, 4.784, 11.811], [-5.624, 2.543, 11.884], [-8.688, -4.23, 11.882], [-14.635, -3.549, 12.224], [-11.57, 3.22, 12.221], [-3.693, 0.802, 12.264], [-12.708, 0.801, 12.261], [-1.103, 0.524, 12.598], [-10.116, 0.526, 12.594], [-7.53, 0.943, 12.658], [-10.595, -5.828, 12.663], [-12.372, -1.522, 13.282], [-3.357, -1.521, 13.283], [-4.787, 5.232, 13.232], [-7.85, -1.541, 13.227], [-12.704, -3.984, 13.868], [-9.647, 2.789, 13.875], [-7.081, 3.229, 13.908], [-10.139, -3.543, 13.91], [-5.607, 0.48, 14.285], [-14.622, 0.481, 14.292], [-4.468, 2.88, 14.188], [-7.526, -3.895, 14.181], [-2.568, 1.157, 14.615], [-11.584, 1.148, 14.607], [-10.154, -1.055, 14.684], [-7.095, 5.716, 14.694], [-14.619, -2.514, 15.111], [-5.611, -2.511, 15.108], [-8.492, 0.842, 15.204], [-11.558, -5.927, 15.214], [-12.951, -0.659, 15.841], [-3.945, -0.664, 15.839], [-11.582, -2.84, 16.012], [-8.514, 3.918, 16.022], [-5.352, 4.489, 16.018], [-8.414, -2.288, 16.0], [-6.532, 2.192, 16.238], [-9.597, -4.568, 16.254], [-3.967, 1.993, 16.587], [-12.988, 1.979, 16.583], [-13.484, -4.389, 16.586], [-10.423, 2.381, 16.545], [-24.793, 2.625, 19.467], [-19.686, -0.296, 18.467], [-16.9, 2.411, 19.272], [-14.723, -1.538, 18.596], [-23.751, -1.682, 18.637], [-28.327, -0.202, 18.494], [-25.072, 0.514, 23.111], [-21.77, -2.548, 22.817], [-20.497, 2.111, 22.602], [-17.16, -0.974, 22.844], [-14.483, 3.09, 22.763], [-11.937, -0.66, 22.848], [-22.562, 1.65, 26.677], [-19.588, -1.736, 26.677], [-17.545, 2.778, 26.677], [-14.57, -0.607, 26.677], [-24.605, -2.864, 26.677], [-27.58, 0.521, 26.677], [-25.071, 1.085, 30.426], [-22.096, -2.3, 30.426], [-20.054, 2.214, 30.426], [-17.079, -1.172, 30.426], [-15.036, 3.342, 30.426], [-12.061, -0.043, 30.426]]}, "structure_relaxed_by_DFT": {"cell_angstrom": [[-5.95, 6.771, 0.0], [-12.077, -6.771, 0.0], [0.0, 0.0, 35.926]], "elements": ["Ti", "Ti", "Ti", "Ti", "Si", "Si", "Ti", "Ti", "Ti", "Ti", "Si", "Si", "Ti", "Ti", "Si", "Si", "Ti", "Ti", "Ti", "Ti", "Si", "Si", "Ti", "Ti", "Ti", "Ti", "Si", "Si", "Ti", "Ti", "Si", "Si", "Ti", "Ti", "Ti", "Ti", "Si", "Si", "Ti", "Ti", "Ti", "Ti", "Si", "Si", "Ti", "Ti", "Si", "Si", "Ti", "Ti", "Ti", "Ti", "Si", "Si", "Ti", "Ti", "Ti", "Ti", "Si", "Si", "Ti", "Ti", "Si", "Si", "Ti", "Ti", "Ti", "Ti", "Si", "Si", "Ti", "Ti", "Ti", "Ti", "Si", "Si", "Ti", "Ti", "Si", "Si", "Ti", "Ti", "Ti", "Ti", "Si", "Si", "Ti", "Ti", "Ti", "Ti", "Si", "Si", "Ti", "Ti", "Si", "Si", "K", "K", "K", "K", "K", "K", "K", "K", "K", "K", "K", "K", "K", "K", "K", "K", "K", "K", "K", "K", "K", "K", "K", "K"], "positions_angstrom": [[-3.651, 2.605, 5.5], [-12.665, 2.605, 5.5], [-10.896, -4.0, 5.7], [-7.832, 2.77, 5.7], [-3.85, 0.12, 5.846], [-12.864, 0.12, 5.846], [-1.268, 0.476, 5.846], [-10.282, 0.476, 5.846], [-5.739, 4.661, 6.399], [-8.802, -2.11, 6.399], [-7.718, 0.254, 6.165], [-16.731, 0.254, 6.165], [-14.76, -1.541, 6.44], [-5.746, -1.541, 6.44], [-13.372, -3.731, 6.533], [-10.308, 3.04, 6.533], [-5.732, 1.572, 7.215], [-14.746, 1.572, 7.215], [-11.75, -1.807, 7.283], [-8.686, 4.964, 7.283], [-4.104, 3.46, 7.873], [-7.168, -3.311, 7.873], [-2.686, 1.252, 7.895], [-11.7, 1.252, 7.895], [-11.771, -4.865, 8.243], [-8.707, 1.906, 8.243], [-9.792, -0.498, 8.226], [-6.728, 6.273, 8.226], [-16.212, -0.82, 8.548], [-7.198, -0.82, 8.548], [-13.636, -0.396, 8.6], [-4.622, -0.396, 8.6], [-6.443, 3.924, 9.23], [-9.506, -2.847, 9.23], [-13.966, -2.857, 9.218], [-10.902, 3.914, 9.218], [-6.73, 1.439, 9.786], [-9.794, -5.332, 9.786], [-4.148, 1.856, 9.914], [-13.162, 1.856, 9.914], [-11.693, -0.834, 10.229], [-2.68, -0.834, 10.229], [-1.565, 1.589, 10.231], [-10.578, 1.589, 10.231], [-17.672, -0.161, 10.554], [-8.658, -0.161, 10.554], [-4.212, 4.385, 10.652], [-7.276, -2.386, 10.652], [-11.685, -3.874, 11.228], [-8.622, 2.899, 11.228], [-14.645, -0.52, 11.218], [-5.63, -0.52, 11.218], [-10.057, -1.989, 11.818], [-6.993, 4.781, 11.817], [-5.616, 2.542, 11.871], [-8.682, -4.231, 11.869], [-14.626, -3.558, 12.209], [-11.561, 3.212, 12.205], [-3.694, 0.798, 12.268], [-12.709, 0.796, 12.264], [-1.095, 0.52, 12.583], [-10.106, 0.523, 12.579], [-7.514, 0.928, 12.648], [-10.582, -5.843, 12.654], [-12.355, -1.529, 13.273], [-3.342, -1.529, 13.272], [-4.77, 5.214, 13.208], [-7.832, -1.558, 13.204], [-12.696, -3.983, 13.853], [-9.64, 2.791, 13.862], [-7.054, 3.204, 13.901], [-10.112, -3.568, 13.901], [-5.602, 0.471, 14.27], [-14.618, 0.471, 14.275], [-4.434, 2.855, 14.161], [-7.492, -3.921, 14.151], [-2.538, 1.143, 14.605], [-11.552, 1.133, 14.592], [-10.134, -1.069, 14.666], [-7.077, 5.701, 14.677], [-14.596, -2.535, 15.098], [-5.59, -2.529, 15.093], [-8.474, 0.846, 15.177], [-11.543, -5.924, 15.192], [-12.936, -0.661, 15.81], [-3.932, -0.661, 15.812], [-11.584, -2.84, 15.97], [-8.519, 3.923, 15.984], [-5.323, 4.439, 15.979], [-8.386, -2.338, 15.96], [-6.518, 2.18, 16.235], [-9.582, -4.589, 16.244], [-3.985, 1.96, 16.573], [-13.005, 1.938, 16.566], [-13.471, -4.404, 16.568], [-10.412, 2.37, 16.522], [-24.778, 2.599, 19.425], [-19.686, -0.287, 18.418], [-16.864, 2.355, 19.211], [-14.641, -1.558, 18.54], [-23.691, -1.708, 18.574], [-28.358, -0.176, 18.456], [-25.047, 0.521, 23.09], [-21.838, -2.62, 22.807], [-20.475, 2.077, 22.523], [-17.157, -1.029, 22.817], [-14.498, 3.021, 22.723], [-11.913, -0.64, 22.793], [-22.564, 1.651, 26.662], [-19.589, -1.734, 26.662], [-17.546, 2.78, 26.662], [-14.571, -0.606, 26.662], [-24.606, -2.863, 26.662], [-27.581, 0.523, 26.662], [-25.072, 1.087, 30.411], [-22.097, -2.298, 30.411], [-20.055, 2.215, 30.411], [-17.08, -1.17, 30.411], [-15.037, 3.344, 30.411], [-12.062, -0.042, 30.411]]}, "work_of_adhesion_is_capped": "The calculated work to part is larger than the metal's own work of cohesion, so the work of adhesion is the latter. The work to part is the interface's, and a margin of under about 0.1 J/m² doesn't settle which would break first.", "notes_on_the_results": {"warnings": ["The first layer's atoms have moved sideways against one another by 1.4 Å in rms, so that layer has turned or rearranged under the rest of the film, and the results are for that structure. In PET-MAD this placing takes 0.74 J/m² to part, against a median of 0.73 for all 16."]}, "run_times": ["search of a film's placings with PET-MAD (120 atoms): 131 s on 16 vCPUs (AMD EPYC).", "r²SCAN+rVV10 relaxation of a slab, 5 runs (24 to 120 atoms): 30 to 328 s each on 16 vCPUs (AMD EPYC, Intel Xeon)."]}